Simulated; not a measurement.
{"film": "amorphous In–Ga–Zn oxide (In:Ga:Zn = 4:2:3)", "defect": "one added H", "method": "Plane-wave PAW DFT in VASP 6.6.1, with the potentials In_d, Ga_d_GW, Zn, O and H, at 450 eV, in a periodic amorphous cell of about 72 metal atoms, made self-consistent at the one k-point (¼, ¼, ¼). Each run begins with a rough one in PBEsol, which in a charged cell gives a BRMIX warning, as it starts from neutral atoms. Every run is a single point at a structure that r²SCAN relaxed in our DFT code, in a cell that a learned potential had quenched. A defect's structure is a minimum from a search about one site. It needn't be the lowest there, nor its charge the stable one. The cell has one defect for about 100 O, and a uniform background cancels any charge. Its O are matched to the perfect film's by the least movement, which also names any vacant site, and a distance from the defect is from the nearest of that site and its H. r²SCAN and LAK are meta-GGAs, and HSE06 is a screened hybrid. A shift is a core electron's binding energy, as XPS sees it, less its element's mean in the perfect cell. An initial-state shift has no hole, and is that of the depth of r²SCAN's 1s level, for the metals too. A shift with the hole comes from the cost in total energy of taking an electron from one atom's O 1s, In 3d, Ga 2p or Zn 2p shell and out of the cell, while the valence electrons relax, without spin, and the atoms and the other core electrons are held. That cost less the 1s level's depth is set against its mean over eight O, or two atoms of that metal, drawn at random from the perfect cell, and the difference is added to the initial-state shift. A defect's cell is aligned with the perfect one on the levels of the half of the atoms that lie furthest from the defect. The atoms described are any hydroxyl's O, the nearest metal to any H on metal and, where electrons are trapped, the nearby metal or pair of metals whose spheres gain most s electrons in r²SCAN. Beside an H, those must also match the metals that hold the electrons in our DFT code. If that leaves no O or no metal, the most changed one is added, which is that within 4 Å whose 1s level the defect moves most, up or down. In, Ga and Zn count as bonded to O within 2.65, 2.35 and 2.5 Å, and to H within 2.45, 2.2 and 2.25, and H to O within 1.3.", "film's_making": "The film is modelled by 6 cubic, periodic and stoichiometric cells of 168 atoms, with no surface and no hydrogen of their own. A learned potential cooled each from a melt, at 10 K/ps from 1,900 to 700 K, at no pressure. 2 more of this film's cells were dropped for beginning to crystallise. r²SCAN relaxed the cells to zero pressure, though a cube keeps a shear stress of about 1 GPa, and aged them: it put a vacancy (neutral, and +2) or a proton at each O, or a hydride beside each metal atom, relaxed, undid that and relaxed again, and kept any form that was over 0.04 eV lower with no O–O or metal–metal bond. A wider search can still find lower ones. A sputtered or ALD film isn't made so, and its structure may differ.", "known_errors": "An initial-state shift can have the wrong sign beside a defect: in our first 450 or so defects, r²SCAN's hole added 0.4 to 1.0 eV at a hydroxyl, and took 0.3 to 1.0 eV from a metal with trapped electrons, 0.2 ± 0.1 from a hydride's metal and 0.1 ± 0.2 from an O beside a vacancy. Beside a charged defect that was alone, with no free carriers, the shifts would be roughly 0.2 eV higher for each positive charge and lower for each negative one, which can be 100% of them, and that isn't added. The few drawn atoms leave the zero of the shifts with a hole unsure by about 0.04 eV, or 8% of a shift of 0.5 eV. In five defects' cells, a cutoff of 600 eV or four k-points moved r²SCAN's shifts by at most 0.01 eV, or 2% of their mean size. Between gases, such shifts were within about 5% of those of PySCF with all electrons, though each metal had only two or three gases. No larger cell was tried, and no second code has repeated a film.", "lab_check": "Against hydroxyls' measured O 1s shifts in eight crystalline hydroxides and oxyhydroxides, r²SCAN's were 14% (0.16 eV) off on average, mostly too small, which passes our bar of 25%. LAK's and HSE06's were 12% off. In amorphous InGaZnO₄, ZnGa₂O₄ and ZnAl₂O₄, seven separations of O 1s from a metal's line, less the same in that metal's own oxide, were 92% (0.23 eV) off in r²SCAN, which misses that bar, though the sources themselves scatter by 0.1 to 0.3 eV. The shifts of metal–metal bonds in GaSe and InSe had the right sign and were 33% too small, but are too few for a test. No shift at a vacancy or a hydride was checked.", "series": "XPS shifts: added H atoms in amorphous In–Ga–Zn oxide (In:Ga:Zn = 4:2:3)", "cell": {"name": "cell 5, site 151", "atoms_with_no_defect": "In32 Ga16 Zn24 O96", "side_Å": 12.91, "film's_density_g/cm³": 6.04}, "charge": "+1", "hydrogen_is": "a hydroxyl", "atoms_within_4_Å_of_the_defect_or_described_below,_by_their_numbers_in_this_cell,_xyz_in_Å": "H 168: 0.00 0.00 0.00; O 151: -0.19 0.83 -0.48; O 154: -1.36 -1.51 0.89; O 83: 2.01 -1.07 -0.68; In 30: -2.16 0.59 -1.27; In 24: 0.81 0.76 -2.46; Zn 48: 0.61 2.82 -0.29; O 159: -0.95 -0.36 -2.86; O 135: -2.85 1.21 0.67; In 31: 3.16 0.62 -0.05; O 161: 2.12 2.06 -1.30; In 8: -2.21 -0.17 2.38; O 90: -1.01 1.67 2.68; O 77: 2.65 0.76 2.05; Ga 47: -2.53 -2.40 -0.27; Zn 69: -0.36 -2.70 2.23; Zn 57: 1.00 1.87 2.84; O 106: 1.13 3.29 1.45; O 109: -0.91 3.56 -1.09; Zn 52: -0.69 -2.34 -2.98; O 85: -3.56 -0.98 -1.10; In 13: 2.47 -3.04 0.22", "atoms": [{"line": "O 1s of atom 151", "is": "a hydroxyl's O", "neighbours_(and_how_many_O_each_metal_has)": "In at 2.13 Å (5 O), Zn at 2.16 Å (4 O), In at 2.22 Å (5 O); H at 0.976 Å", "from_the_defect_Å": 0.98, "in_the_perfect_film": "Zn at 1.96 Å (4 O), In at 2.02 Å (5 O), In at 2.08 Å (5 O)", "moved_from_there_Å": 0.32, "initial-state_shift_in_r²SCAN_eV": 1.21, "of_which_the_change_from_the_perfect_film_eV": 1.87, "shift_with_the_hole_eV": {"r²SCAN": 1.84, "LAK": 1.97, "HSE06": 1.9}}, {"line": "In 3d of atom 24", "is": "the most changed metal within 4 Å", "neighbours": "O at 2.06, 2.06, 2.12, 2.19 and 2.22 Å; nearest metal Zn at 3.00 Å", "from_the_defect_Å": 2.7, "in_the_perfect_film": "O at 2.08, 2.09, 2.10, 2.14 and 2.21 Å; nearest metal Zn at 2.98 Å", "moved_from_there_Å": 0.11, "initial-state_shift_in_r²SCAN_eV": 0.36, "of_which_the_change_from_the_perfect_film_eV": 0.55, "shift_with_the_hole_eV": {"r²SCAN": 0.38, "LAK": 0.39, "HSE06": 0.42}}], "other_atoms_within_4_Å": {"columns": "the atom (and its neighbours), its distance from the defect in Å, its initial-state shift in r²SCAN, and the change in that from the perfect film, in eV", "rows": ["O 154 (InGaZn) 2.22 0.02 0.27", "O 83 (In3) 2.37 0.28 0.12", "In 30 (5 O) 2.57 0.73 0.45", "Zn 48 (4 O) 2.90 0.14 0.54", "O 159 (In2Zn2) 3.04 0.50 0.35", "O 135 (In4) 3.17 0.52 0.08", "In 31 (5 O) 3.22 0.66 0.10", "O 161 (In2Zn2) 3.23 0.51 0.44", "In 8 (6 O) 3.25 0.17 0.12", "O 90 (In3Zn) 3.31 0.11 0.08", "O 77 (In2GaZn) 3.44 0.73 0.01", "Ga 47 (4 O) 3.49 -0.01 0.03", "Zn 69 (4 O, was 5 O) 3.52 -0.06 0.15", "Zn 57 (5 O) 3.54 -0.06 0.04", "O 106 (GaZn2) 3.77 -0.15 0.26", "O 109 (GaZn2) 3.83 -0.21 0.30", "Zn 52 (4 O) 3.85 -0.01 0.16", "O 85 (InGa2) 3.86 0.85 0.05", "In 13 (6 O) 3.92 -0.01 -0.01"]}, "initial-state_shifts_in_r²SCAN_of_the_cell's_95_O_other_than_a_hydroxyl's": {"mean_change_from_the_perfect_film_of_the_10_within_4_Å_eV": 0.2, "greatest_eV": {"here": 1.45, "at_the_same_sites_in_the_perfect_film": 1.41}, "number_over_+0.8_eV": {"here": 2, "at_the_same_sites_in_the_perfect_film": 3}}, "rough_addition_to_the_shifts_beside_the_defect_if_it_were_alone,_with_no_background_or_free_carriers,_as_a_point_charge_in_the_film's_calculated_static_permittivity_eV": 0.2, "mean_seconds_for_one_hole_on_16_vCPUs,_with_the_last_two_starting_from_r²SCAN's_orbitals": {"the start in PBEsol": 206, "r²SCAN": 368, "LAK": 592, "HSE06": 2644}, "run_times": ["r²SCAN ground state, with core levels and field gradients, in VASP, 2 runs (168 to 169 atoms): 657 to 732 s each on 16 vCPUs (AMD EPYC).", "single points with a core hole in r²SCAN, then LAK, then HSE06, in VASP, 2 runs (169 atoms): 3,138 to 4,484 s each on 16 vCPUs (AMD EPYC).", "LAK ground state, with core levels and field gradients, in VASP (169 atoms): 938 s on 16 vCPUs (AMD EPYC).", "HSE06 ground state, with core levels and field gradients, in VASP (169 atoms): 2,880 s on 16 vCPUs (Intel Xeon)."]}